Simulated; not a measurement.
{"formula": "Sm2CoScO6", "space_group": "P2_1/c", "property": "point defect", "of": {"defect": "N on O's site", "site": ["O", "4e", 0.143, 0.2135, 0.4504]}, "method": {"name": "DD-RSH-CAM supercell at one k-point, with the atoms held where r²SCAN left them after a search in PBEsol, and corrected for its size", "program": "VASP 6.6.1, with our DFT code for the band gap and the permittivities, and pydefect 0.10.1 for the correction", "known_error": "Four deep acceptors' levels were 0.4 to 1.2 eV deeper than measured."}, "notes": ["Charges from +1 to −1 were calculated, in a supercell of 80 atoms whose images lie 10.8 Å apart. There, at one mean-value k-point, away from Γ, VASP relaxed twelve defect structures with PBEsol, and then, with r²SCAN, the best at each charge that the defect held. A relaxation stops, often at its first step in the second functional, once it is predicted to gain under 4 meV more in the first or 8 meV in the second, and that gain is counted. One that runs out of steps may have up to 50 meV left. The size correction (after Kumagai and Oba) uses a static permittivity of 17.7 to 19.8 by axis. Of three sites it is on the one that is lowest at a charge of −1, by 0.02 and 0.06 eV in PBEsol. Its other charges were started only there, and on another site its levels may differ.", "Each charge's spin was chosen at a k-point that splits degenerate levels, and in PBEsol unless another came close there, so a higher one may be the true one. Only the nearest neighbours are listed, so longer bonds may be left out. The host's Co may turn high-spin beside a defect, which wasn't sought, so lower states may have been missed.", "The remaining notes are on the crystal's structure and ground state.", "Sm is calculated as trivalent, with its 4f electrons held in the core, so their moment and levels are left out. Its PAW file is pslibrary's, regenerated with an added f projector that was set by agreement with VASP.", "Sm's empty 4f level may really lie below the conduction band, and narrow the gap.", "The gap in r²SCAN is usually too narrow, unless a real 4f level lies inside it."], "caution": "Some of these results are doubtful; see the notes after them.", "values": {"host_band_gap_eV": 6.34, "stable_charges": [1, 0, -1], "transition_levels": [{"charges": "+1/0", "above_valence_band_eV": 1.61, "below_conduction_band_eV": 4.73}, {"charges": "0/-1", "above_valence_band_eV": 2.77, "below_conduction_band_eV": 3.57}]}, "structure": {"cell": {"a": 5.378, "b": 5.567, "c": 9.348, "beta": 124.58}, "sites": [["Sm", "4e", 0.2346, 0.0569, 0.7495], ["Co", "2a", 0, 0, 0], ["Sc", "2d", 0.5, 0, 0.5], ["O", "4e", 0.143, 0.2135, 0.4504], ["O", "4e", 0.2396, 0.6965, 0.4523], ["O", "4e", 0.3322, 0.0264, 0.2398]], "relaxed_in": "r²SCAN", "starting_structure": "a calculated one from the Alexandria database"}, "ground_state": {"method": "r²SCAN", "program": "our DFT code", "energy_above_hull_meV_per_atom": 9, "magnetic_order_without_4f_moments": "none"}, "notes_on_the_results": {"notes": ["VASP then ran DD-RSH-CAM on three of the defect's structures and on the perfect cell, with the atoms held. Those are the states that were stable in r²SCAN or might become so, and the hybrid hasn't tested any other charge. The valence-band top is the perfect cell's highest level, moved by r²SCAN's step from its k-point to the true top, and the gap of 6.3 eV is DD-RSH-CAM's by our DFT code. The 4f electrons of Sm are held in the core, so any band edge, level or trapping that they would bring is left out. DD-RSH-CAM's share of exact exchange falls from 100% at short range to 19% at long range, which is the inverse of the crystal's electronic permittivity, and is half way between at 0.3 Å. Where a band edge is made of d levels whose shell isn't full, DD-RSH-CAM's gap can be far too wide: by 1 to 3 eV in the monoxides from MnO to NiO (Liu et al., 2020, J. Phys.: Condens. Matter 32, 015502). In our tests it is 0.7 eV too wide in TiO₂, whose shell is empty, and in LiCoO₂, whose cobalt has no moment, it is 6.5 eV where HSE06 gives 4.2.", "As the Fermi level rises through the gap, the defect's charge goes from +1 to 0, then −1. (+1/0) lies 1.61 eV above the valence-band top and 4.73 eV below the conduction-band bottom. (0/−1) lies 2.77 eV above the valence-band top and 3.57 eV below the conduction-band bottom.", "Counting from the valence-band top, the study from r²SCAN's energies, in HSE06's gap of 4.3 eV, has (+1/0) at 1.77 eV; (0/−1) at 2.31 eV. That puts (+1/0) 2.53 eV and (0/−1) 1.99 eV below HSE06's conduction-band bottom.", "At a charge of −1, it has 1 Co at 1.90 Å, 1 Sc at 2.02 Å and 3 Sm at 2.37 to 2.59 Å, where O had 1 Co at 1.94 Å, 1 Sc at 2.07 Å and 3 Sm at 2.36 to 2.69 Å. At a charge of 0, with one unpaired electron and 73% of the atoms' spin on one N, it has 1 Co at 1.79 Å, 1 Sc at 2.13 Å and 3 Sm at 2.44 to 2.69 Å, where O had 1 Co at 1.94 Å, 1 Sc at 2.07 Å and 3 Sm at 2.36 to 2.69 Å. At a charge of +1, with two unpaired electrons and 71% of the atoms' spin on one N, it has 1 Co at 1.72 Å, 1 Sc at 2.23 Å and 3 Sm at 2.52 to 2.75 Å, where O had 1 Co at 1.94 Å, 1 Sc at 2.07 Å and 3 Sm at 2.36 to 2.69 Å.", "At a charge of +1, DD-RSH-CAM leaves a force of 4.1 eV/Å, net of any in the perfect cell, on an atom, so that state might gain up to some tenths of an eV by relaxing."]}, "run_times": {"this_property": ["Our DFT code, r²SCAN DFPT permittivity and Born charges with their ground state (20 atoms, 72 k-points, 288-point k-mesh for the field's response in a reduced basis): 4.9 min on 16 vCPUs (Intel Xeon).", "Our DFT code, RPA@r²SCAN dielectric matrix at one q-point with its ground state (20 atoms, 2 k-points, 961 empty bands, 150 eV screening cutoff): 20 s on 16 vCPUs (Intel Xeon).", "Our DFT code, DD-RSH-CAM single point (20 atoms, 54 k-points): 3.1 min on 16 vCPUs (Intel Xeon).", "Our DFT code, DD-RSH-CAM's screened stand-in single point with band energies (20 atoms, 54 k-points, bands at 3 k-points): 2.7 min on 16 vCPUs (Intel Xeon).", "Our DFT code, r²SCAN single point (20 atoms, 36 k-points): 12 s on 4 vCPUs (Intel Xeon).", "Our DFT code, HSE06 single point with band energies (20 atoms, 54 k-points, bands at 3 k-points): 1.9 min on 16 vCPUs (AMD EPYC).", "Our DFT code, r²SCAN single point with band energies (20 atoms, 90 k-points, bands at 4 k-points): 24 s on 4 vCPUs (Intel Xeon).", "Our DFT code, r²SCAN DFPT Γ-point phonons, permittivity and Born charges with their ground state (20 atoms, 72 k-points, 288-point k-mesh for the field's response in a reduced basis): 17 min on 16 vCPUs (Intel Xeon).", "pydefect, finite-size charge corrections, 14 runs: 1 to 3 s each on 4 vCPUs, summing to 33 s.", "Its runs, timed or not, include those on the perfect crystal, and the semilocal search for the defect's structures."]}}